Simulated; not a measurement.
{"formula": "SrPdAgSi2", "space_group": "I-4m2", "property": "electric field gradients and quadrupole couplings", "method": {"name": "r²SCAN", "program": "our DFT code", "known_error": "In our tests on 74 crystals, 83 quadrupole couplings of various elements lay typically 10% from the measured ones, and within 25% four times in five, though small ones can be far off."}, "notes": ["The gradients are for atoms at rest. Vzz is the tensor's principal value of largest size. A coupling is the size of eQVzz/h, for the isotope's tabulated quadrupole moment Q (Stone, IAEA, INDC(NDS)-0833, 2021).", "The gradient at Pd is what is left of large parts that cancel. In our repeats of gradients over 0.3 × 10²¹ V/m² that passed our other checks, our DFT code's and VASP's sizes differed by over a quarter at 3 of 36 sites of Pd and 12 of 55 of Pt."], "caution": "Some of these results are doubtful; see the notes after them.", "values": {"sites": {"Sr": {"Vzz_1e21_V_per_m2": 0.61, "asymmetry": 0.0, "isotope": "87Sr", "quadrupole_coupling_size_MHz": 4.48, "highest_NQR_line_MHz": 0.747}, "Pd": {"Vzz_1e21_V_per_m2": 1.98, "asymmetry": 0.0, "Vzz_axis": "along c", "isotope": "105Pd", "quadrupole_coupling_size_MHz": 31.5, "highest_NQR_line_MHz": 9.46}, "Ag": {"Vzz_1e21_V_per_m2": 2.5, "asymmetry": 0.0}, "Si": {"Vzz_1e21_V_per_m2": 0.96, "asymmetry": 0.13}}}, "structure": {"cell": {"a": 4.366, "c": 10.071}, "sites": [["Sr", "2a", 0, 0, 0], ["Pd", "2c", 0, 0.5, 0.25], ["Ag", "2d", 0, 0.5, 0.75], ["Si", "4e", 0, 0, 0.3816]], "relaxed_in": "r²SCAN", "starting_structure": "a calculated one from the Open Quantum Materials Database"}, "ground_state": {"method": "r²SCAN", "program": "our DFT code", "energy_above_hull_meV_per_atom": 33, "magnetic_order": "none"}, "notes_on_the_results": {"notes": ["By Löwdin's projections, Pd's d orbitals hold 9.31 electrons, and dxy + dx²−y² − (dxz + dyz)/2 − dz² is +0.01, with z along the axis of Vzz. These counts move charge from anions to cations, so they compare only between sites with like neighbours, and to about 0.03 electron. A positive imbalance makes Vzz more positive, but uneven p orbitals, which aren't counted, often outweigh it.", "At Sr, Ag and Si, a coarser mesh of k-points may change the gradient by up to a quarter, or by 0.04 × 10²¹ V/m² where it is small."]}, "run_times": {"this_property": ["Our DFT code, r²SCAN single point with electric field gradients, 2 runs (5 atoms): 13 s (2,025 k-points) and 34 s (4,096 k-points) on 4 vCPUs (AMD EPYC).", "Our DFT code, r²SCAN single point (5 atoms, 972 k-points): 16 s on 4 vCPUs (AMD EPYC).", "Together these used 4.2 vCPU-minutes."]}}